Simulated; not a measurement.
{"material": "YPt₃ on 3C-SiC(001)", "family": "contacts to silicon carbide", "design": {"semiconductor": "3C-SiC", "face": "(001)", "contact": "YPt3"}, "name": "YPt₃ on 3C-SiC(001)", "semiconductor": "3C-SiC", "semiconductor_face": "(001)", "contact": "YPt3", "contact_structure": "relaxed from COD 1537937", "contact_space_group": "Pm-3m", "spin": "none, so any magnetic order is left out", "terminating_element": null, "segregated_element": null, "method": "Periodic cells of alternating semiconductor and contact, each with two interfaces and its own orientation of the contact, which takes the strain. The learned potential PET-MAD chose each cell's endings and arrangement. Our DFT code then relaxed all but the semiconductor's middle in r²SCAN (PAW, 480 eV). A barrier joins r²SCAN's Fermi level to the bulk's HSE06 band edges through the electrostatic potential in that middle, with spin–orbit coupling in the valence edge. It and the interface energy are means of the cell's two interfaces. The interface energy is against the bulk semiconductor and the strained contact, whose strain energy is the learned potential's, at the chemical potentials given, which are in the middle of any range that is left free, and against the pure element for any added atoms. That with no reservoir has each cell at the potentials that favour it least, of those that the two crystals allow. A relaxation has settled once its forces are under 0.12 eV/Å and the next step promises under 0.03 eV, or once they are under 0.35 eV/Å and two steps have gained under 0.03 eV.", "check_against_measurements": {"summary": "This method failed its comparison with measurements on such contacts. Against 8 published barriers of cleanly laid or reacted contacts on bare 6H-SiC, it was 0.39 eV off (root mean square), and 0.18 eV too high on average. Seven more, on oxygen-covered 3C-SiC, were 0.71 eV too low. Over all 15, the difference between two contacts was 0.51 eV off, which is worse than the 0.41 eV of predicting none, and had the right sign in only 12 of 23 pairs that differ by 0.2 eV or more. Most compounds, and interface energies, are unchecked. The calculated gaps are 0.11 to 0.14 eV under the measured ones in Hara's thesis (Kyoto University). So these values are this method's, and aren't known to be a real contact's.", "properties": {}}, "notes": ["with one cell, the barrier is that of the arrangement found, and another search could give a different one", "every interface is clean and at 0 K; the search lets the outer 3 to 4 Å of each crystal mix, which for a reactive metal can take up most or all of the contact, as that may be only 11 Å thick", "the search is short and can miss the lowest arrangement, and the barriers have no image lowering or band bending", "the k-mesh is shifted to leave out the zone's centre, so states at a band's very edge aren't sampled; a negative barrier means that the Fermi level lies in the band, and its size is rough", "VASP supplied the band edges' small steps from the k-mesh to the true extrema, and the spin–orbit shift"], "electron_barrier_eV": 0.64, "hole_barrier_eV": 1.59, "hse06_band_gap_eV": 2.22, "interface_energy_J_per_m2": 0.34, "interface_energy_with_no_reservoir_J_per_m2": 1.24, "values_are": "means over the cells", "cells_without_a_result": 0, "barrier_standard_error_eV": 0.27, "barrier_standard_error_is": "from the 0.27 eV by which such a contact's cells usually scatter", "chemical_potentials_against_the_elements_eV": {"Si": -0.36, "C": -0.36, "Y": -2.14, "Pt": -0.71}, "cells": [{"contact_face": "(100)", "contact_strains_percent": [6.3, 6.3], "area_angstrom2": 37.9, "formula": "C40Pt21Si46Y6", "electron_barrier_eV": 0.64, "hole_barrier_eV": 1.59, "interface_energy_J_per_m2": 0.34, "rough_electron_barriers_at_the_semiconductors_upper_and_lower_faces_from_the_field_in_its_middle_eV": [0.53, 0.74], "k_mesh": [4, 4, 1], "largest_force_eV_per_angstrom": 0.08, "relaxation_settled": true, "thickest_mixed_layer_angstrom": 0.4, "contact_atoms": 27, "contact_atoms_over_3.6_angstrom_from_the_semiconductors": 16, "structure_from_the_learned_potential": {"lattice_angstrom": [[6.157, 0.0, 0.0], [0.0, 6.157, 0.0], [-1.541, -1.567, 37.396]], "species": ["Y", "Y", "Pt", "Pt", "Pt", "Pt", "Pt", "Pt", "Si", "Si", "Si", "Si", "C", "C", "C", "C", "Si", "Si", "Si", "Si", "C", "C", "C", "C", "Si", "Si", "Si", "Si", "C", "C", "C", "C", "Si", "Si", "Si", "Si", "C", "C", "C", "C", "Si", "Si", "Si", "Si", "C", "C", "C", "C", "Si", "Si", "Si", "Si", "C", "C", "C", "C", "Si", "Si", "Si", "Si", "C", "C", "C", "C", "Si", "Si", "Si", "Si", "C", "C", "C", "C", "Si", "Si", "Si", "Si", "C", "C", "C", "C", "Si", "Si", "Si", "Si", "C", "C", "C", "C", "Si", "Si", "Si", "Si", "Pt", "Pt", "Pt", "Si", "Si", "Y", "Y", "Pt", "Pt", "Pt", "Pt", "Pt", "Pt", "Pt", "Pt", "Y", "Y", "Pt", "Pt", "Pt", "Pt"], "cartesian_positions_angstrom": [[4.623, 6.163, -14.149], [1.547, 3.09, -14.149], [1.545, 0.005, -14.146], [4.624, 3.085, -14.142], [6.158, 1.552, -12.106], [3.079, 4.632, -12.105], [0.002, 4.627, -12.105], [3.08, 1.547, -12.105], [4.618, 4.591, -10.367], [1.539, 1.512, -10.367], [4.618, 1.577, -10.367], [1.539, 4.656, -10.366], [1.539, 3.084, -9.281], [4.618, 0.006, -9.28], [1.539, 6.163, -9.241], [4.617, 3.084, -9.242], [0.007, 3.083, -8.172], [3.072, 3.083, -8.171], [6.151, 0.005, -8.171], [3.085, 0.004, -8.171], [-0.001, 1.544, -7.084], [-0.001, 4.621, -7.084], [3.078, 4.622, -7.083], [3.078, 1.543, -7.084], [4.618, 1.543, -5.99], [1.539, 1.54, -5.99], [1.539, 4.621, -5.99], [4.618, 4.619, -5.99], [1.539, 0.002, -4.9], [1.539, 3.08, -4.902], [4.617, 0.002, -4.902], [4.617, 3.08, -4.9], [3.079, 3.079, -3.81], [3.079, 0.0, -3.81], [6.157, 3.079, -3.81], [6.157, 0.0, -3.81], [3.079, 4.618, -2.721], [3.079, 1.539, -2.721], [6.157, 4.618, -2.721], [6.157, 1.539, -2.721], [4.618, 1.539, -1.633], [4.618, 4.618, -1.633], [1.539, 1.539, -1.633], [1.539, 4.618, -1.633], [4.618, 3.079, -0.544], [4.618, 0.0, -0.544], [1.539, 3.079, -0.544], [1.539, 0.0, -0.544], [0.0, 0.0, 0.544], [0.0, 3.079, 0.544], [3.079, 0.0, 0.544], [3.079, 3.079, 0.544], [0.0, 1.539, 1.633], [0.0, 4.618, 1.633], [3.079, 1.539, 1.633], [3.079, 4.618, 1.633], [1.539, 4.618, 2.721], [1.539, 1.539, 2.721], [4.618, 4.618, 2.721], [4.618, 1.539, 2.721], [1.539, 0.0, 3.81], [1.539, 3.079, 3.81], [4.618, 0.0, 3.81], [4.618, 3.079, 3.81], [3.08, 3.076, 4.897], [3.08, -0.002, 4.898], [6.156, 3.077, 4.897], [6.156, -0.002, 4.898], [3.082, 1.537, 5.99], [3.08, 4.614, 5.991], [6.156, 1.538, 5.991], [6.154, 4.615, 5.99], [1.538, 4.612, 7.072], [1.542, 1.537, 7.071], [4.619, 1.535, 7.082], [4.618, 4.614, 7.082], [1.539, 6.153, 8.157], [1.54, 3.074, 8.171], [4.618, 3.074, 8.182], [4.617, 6.153, 8.183], [3.063, 0.002, 9.254], [0.016, 6.146, 9.253], [0.007, 3.062, 9.264], [3.075, 3.083, 9.265], [0.035, 4.602, 10.332], [3.045, 1.543, 10.335], [0.012, 1.516, 10.371], [3.068, 4.629, 10.371], [4.586, 1.433, 11.396], [4.653, 4.71, 11.394], [1.535, 4.59, 11.492], [1.546, 1.558, 11.496], [4.613, 3.069, 13.171], [1.538, 6.15, 13.257], [1.53, 3.078, 13.263], [5.46, 5.333, 13.604], [3.768, 0.814, 13.617], [3.114, 4.615, 15.504], [6.121, 1.517, 15.507], [0.065, 4.54, 15.639], [3.017, 1.589, 15.659], [1.536, 6.14, 17.447], [4.623, 3.069, 17.451], [1.536, 3.069, 17.487], [4.625, 6.139, 17.458], [3.086, 1.518, 19.387], [-0.002, 4.606, 19.398], [-0.001, 1.517, 19.409], [3.082, 4.608, 19.408], [1.543, 6.143, 21.337], [4.618, 3.061, 21.333], [1.546, 3.06, 21.33], [4.621, 6.142, 21.341]]}, "structure_relaxed_in_r2scan": {"lattice_angstrom": [[6.157, 0.0, 0.0], [0.0, 6.157, 0.0], [-1.543, -1.558, 37.218]], "species": ["Y", "Y", "Pt", "Pt", "Pt", "Pt", "Pt", "Pt", "Si", "Si", "Si", "Si", "C", "C", "C", "C", "Si", "Si", "Si", "Si", "C", "C", "C", "C", "Si", "Si", "Si", "Si", "C", "C", "C", "C", "Si", "Si", "Si", "Si", "C", "C", "C", "C", "Si", "Si", "Si", "Si", "C", "C", "C", "C", "Si", "Si", "Si", "Si", "C", "C", "C", "C", "Si", "Si", "Si", "Si", "C", "C", "C", "C", "Si", "Si", "Si", "Si", "C", "C", "C", "C", "Si", "Si", "Si", "Si", "C", "C", "C", "C", "Si", "Si", "Si", "Si", "C", "C", "C", "C", "Si", "Si", "Si", "Si", "Pt", "Pt", "Pt", "Si", "Si", "Y", "Y", "Pt", "Pt", "Pt", "Pt", "Pt", "Pt", "Pt", "Pt", "Y", "Y", "Pt", "Pt", "Pt", "Pt"], "cartesian_positions_angstrom": [[4.614, 6.157, -14.127], [1.547, 3.091, -14.122], [1.539, 0.008, -14.136], [4.623, 3.082, -14.112], [6.158, 1.542, -12.134], [3.077, 4.629, -12.13], [0.003, 4.627, -12.139], [3.078, 1.54, -12.137], [4.62, 4.596, -10.378], [1.54, 1.516, -10.378], [4.618, 1.564, -10.378], [1.538, 4.643, -10.375], [1.539, 3.079, -9.288], [4.618, 0.002, -9.288], [1.539, 6.158, -9.25], [4.618, 3.08, -9.252], [0.004, 3.08, -8.177], [3.075, 3.08, -8.178], [6.153, 0.002, -8.176], [3.083, 0.001, -8.177], [-0.0, 1.54, -7.085], [0.0, 4.619, -7.086], [3.079, 4.619, -7.086], [3.079, 1.54, -7.086], [4.618, 1.542, -5.994], [1.539, 1.538, -5.995], [1.54, 4.62, -5.995], [4.618, 4.617, -5.995], [1.539, 0.0, -4.901], [1.539, 3.079, -4.903], [4.618, 0.0, -4.903], [4.618, 3.079, -4.901], [3.079, 3.079, -3.81], [3.079, 0.0, -3.81], [6.157, 3.079, -3.81], [6.157, 0.0, -3.81], [3.079, 4.618, -2.721], [3.079, 1.539, -2.721], [6.157, 4.618, -2.721], [6.157, 1.539, -2.721], [4.618, 1.539, -1.633], [4.618, 4.618, -1.633], [1.539, 1.539, -1.633], [1.539, 4.618, -1.633], [4.618, 3.079, -0.544], [4.618, 0.0, -0.544], [1.539, 3.079, -0.544], [1.539, 0.0, -0.544], [0.0, 0.0, 0.544], [0.0, 3.079, 0.544], [3.079, 0.0, 0.544], [3.079, 3.079, 0.544], [0.0, 1.539, 1.633], [0.0, 4.618, 1.633], [3.079, 1.539, 1.633], [3.079, 4.618, 1.633], [1.539, 4.618, 2.721], [1.539, 1.539, 2.721], [4.618, 4.618, 2.721], [4.618, 1.539, 2.721], [1.539, 0.0, 3.81], [1.539, 3.079, 3.81], [4.618, 0.0, 3.81], [4.618, 3.079, 3.81], [3.08, 3.077, 4.904], [3.08, -0.002, 4.904], [6.156, 3.078, 4.904], [6.156, 0.0, 4.905], [3.082, 1.537, 5.997], [3.08, 4.614, 5.999], [6.157, 1.54, 5.999], [6.155, 4.617, 5.997], [1.538, 4.614, 7.087], [1.543, 1.539, 7.087], [4.618, 1.537, 7.097], [4.619, 4.616, 7.097], [1.541, 6.155, 8.172], [1.541, 3.076, 8.184], [4.619, 3.076, 8.194], [4.62, 6.155, 8.196], [3.064, 0.005, 9.276], [0.018, 6.147, 9.276], [0.006, 3.065, 9.286], [3.076, 3.084, 9.286], [0.032, 4.605, 10.355], [3.053, 1.545, 10.358], [0.014, 1.518, 10.395], [3.068, 4.633, 10.393], [4.593, 1.481, 11.432], [4.647, 4.668, 11.422], [1.536, 4.584, 11.511], [1.546, 1.563, 11.511], [4.629, 3.08, 13.222], [1.533, 6.151, 13.29], [1.541, 3.072, 13.318], [5.435, 5.368, 13.588], [3.767, 0.825, 13.624], [3.103, 4.6, 15.498], [6.13, 1.539, 15.505], [0.073, 4.554, 15.614], [3.0, 1.573, 15.675], [1.522, 6.128, 17.429], [4.625, 3.079, 17.426], [1.524, 3.084, 17.479], [4.627, 6.133, 17.42], [3.083, 1.514, 19.313], [-0.012, 4.618, 19.356], [-0.014, 1.513, 19.344], [3.089, 4.62, 19.347], [1.545, 6.153, 21.234], [4.609, 3.056, 21.232], [1.545, 3.056, 21.222], [4.608, 6.154, 21.249]]}}], "notes_on_the_results": {"notes": ["the search could add or remove atoms at the chemical potentials given, as if from a reservoir, and the interface energy includes what that gained; had the two crystals been their only source, with pure elements left over, the same cells would give 1.24 J/m², or less if those elements reacted in turn"]}, "run_times": ["structure search with the learned potential PET-MAD, 2 runs (113 to 234 atoms): 522 to 844 s each on 16 vCPUs (AMD EPYC, Intel Xeon).", "r²SCAN relaxation in our DFT code (113 atoms): 69 s on 16 vCPUs (Intel Xeon).", "r²SCAN single point in our DFT code (113 atoms): 273 s on 16 vCPUs (Intel Xeon)."]}